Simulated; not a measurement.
{"formula": "Ba4Ta2O9", "space_group": "P6_3/m", "property": "large polarons", "method": {"name": "r²SCAN, by Fröhlich's model and Feynman's solution of it, from the band masses, the Born charges and the vibrations at Γ", "program": "dft", "known_error": "In our tests on six simple semiconductors and halides, the electrons' coupling lay within 20% of the value that follows from measurements in five (listed by Devreese, arXiv:cond-mat/0004497) and was half of it in CuCl (whose measured phonon we took from memory), and holes, edges of d or f bands and compounds of Pb, Bi or Po weren't tested."}, "notes": ["Spin–orbit coupling is left out. Where an edge is made of the levels of Ta, other than s levels, it can change that carrier's mass severalfold, and the other values change with the mass.", "Masses are in electron masses, at the polar phonons' energy from each band edge, and α is the Fröhlich coupling. The model leaves out short-range forces, which can trap a carrier whatever its α.", "The remaining notes are on the crystal's structure and ground state.", "In a wide-gap oxide of Ti, V, Nb, Ta, Mo or W, the gap in r²SCAN is typically 0 to 15% below the measured edge of absorption, by our tests."], "structure": {"cell": {"a": 6.095, "c": 16.528}, "sites": [["Ba", "2a", 0, 0, 0.25], ["Ba", "2b", 0, 0, 0], ["Ba", "4f", "1/3", "2/3", 0.1336], ["Ta", "4f", "1/3", "2/3", 0.6596], ["O", "6h", 0.4738, 0.046, 0.25], ["O", "12i", 0.1089, 0.3562, 0.6084]], "relaxed_in": "r²SCAN", "starting_structure": "a calculated one from the Materials Project"}, "values": {"electron_frohlich_coupling": 3.82, "electron_polaron_binding_meV": 201, "electron_polaron_mass_m_e": 2.6, "hole_frohlich_coupling": null, "hole_polaron_binding_meV": null, "hole_polaron_mass_m_e": null, "mean_longitudinal_polar_phonon_meV": 50}, "ground_state": {"method": "r²SCAN", "program": "dft", "energy_above_hull_meV_per_atom": 0, "magnetic_order": "none"}, "notes_on_the_results": {"notes": ["ε∞ is 3.63 and ε₀ is 17.0, and 1/ε∞ − 1/ε₀, as a mean over directions, is 0.216. The longitudinal polar modes that screen most lie between 19 and 91 meV. One mean stands for them only roughly.", "Electrons, at M: the conductivity mass is 0.97, and α uses ⟨√m⟩² = 1.0. Summed over the polar modes, α is 3.82, and with a mean phonon of 50 meV the length √(ħ/2mω) is 8.6 Å. The polaron is bound by 201 meV, and its mass is 2.6. By direction and band, the masses run from about 0.63 to 2.1 or more, so one mass stands for them only roughly. Another valley at Γ, 0.05 eV further from the gap, is left out.", "Holes, at M: the conductivity mass is 3.5, and α uses ⟨√m⟩² = 5.0. Summed over the polar modes, α is 8.37, and with a mean phonon of 50 meV the length √(ħ/2mω) is 3.9 Å. The polaron is bound by 515 meV, and its mass is 1000. With the band's anisotropy, the coupling is taken to add to the polaron's mass as α = 12.12 would in a round band. By direction and band, the masses run from about 1.9 to 29 or more, so one mass stands for them only roughly. The polaron's binding and mass are unsure, since so strongly coupled a carrier may well trap itself and hop, which a large polaron's model doesn't describe. None of these numbers for the holes counts as a value, since in r²SCAN another valley at Γ, or a flat stretch of the band, lies within 0.05 eV of their edge, and the model leaves that out.", "The remaining notes are on the crystal's structure and ground state.", "The crystal's relaxation began in space group P2_1/c with 60 atoms in the primitive cell, and ended within 0.03 Å of the higher symmetry of space group P6_3/m."]}, "run_times": {"this_property": ["r²SCAN DFPT Γ-point phonons, permittivity and Born charges with their ground state (30 atoms, 32 k-points, further k-points of its own for the field's response): 2.1 min on 16 vCPUs (AMD EPYC).", "r²SCAN single point with band energies (30 atoms, 32 k-points, bands at 105 k-points): 37 s on 16 vCPUs (AMD EPYC).", "r²SCAN single point with band energies, 3 runs (30 atoms, 32 k-points, bands at 3 k-points): 12 to 15 s each on 4 vCPUs (AMD EPYC), summing to 41 s.", "Together these used 46 vCPU-minutes."]}}